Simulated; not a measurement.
{"formula": "LiYUSe4", "space_group": "Imma", "property": "orbital make-up of the electronic states", "method": {"name": "r²SCAN+rVV10, with Löwdin's projections of the states", "program": "our DFT code", "known_error": "In our tests on 61 crystals, our DFT code and VASP agreed within 0.05 eV on a centre and 1 point on a share nine times in ten, but another choice of orbitals often changes a share by 10 to 60% of itself, and typically moves a centre by 0.1 eV, or by 0.3 for an early metal's d and 0.7 for a metal's p."}, "notes": ["Our DFT code projects the states on free atoms' orbitals, made orthogonal by Löwdin's method, and our own script averages over energy, so counts and shares are approximate.", "The remaining notes are on the crystal's structure and ground state.", "A partly filled 5f shell has several states in r²SCAN, and a calculation can end in one that is up to 0.1 eV per atom above the lowest, with another gap and another ranking of the magnetic orders.", "The ground state's moments on uranium are the spins alone, without the orbital moments that spin–orbit coupling brings. The real moments on uranium, and their order, may be quite different, or they may vanish.", "r²SCAN puts the filled 5f levels of uranium too high and the empty ones too low, so the real gap may be much wider than r²SCAN's.", "The ground state's band edges weren't searched for again with spin–orbit coupling, so its gap with that may be too wide. The ground state's two gaps alone don't show whether spin–orbit coupling has inverted the bands.", "With spin–orbit coupling a gap in r²SCAN+rVV10 is usually too narrow, unless the bands are inverted, so it needn't be nearer the real one than the gap without.", "r²SCAN+rVV10 can choose the wrong magnetic order, or give one to a crystal that really has none."], "values": {"filled_shells": null, "shares_of_the_band_edges_percent": null}, "structure": {"cell": {"a": 8.144, "b": 8.416, "c": 11.551}, "sites": [["Li", "4e", 0, 0.25, 0.6335], ["Y", "4c", 0.25, 0.25, 0.25], ["U", "4a", 0, 0, 0], ["Se", "8h", 0, 0.0128, 0.244], ["Se", "8i", 0.2378, 0.25, 0.0026]], "relaxed_in": "r²SCAN+rVV10", "starting_structure": "a calculated one from the Alexandria database"}, "ground_state": {"method": "r²SCAN+rVV10", "program": "our DFT code", "energy_above_hull_meV_per_atom": 33, "magnetic_order": "antiferromagnetic"}, "notes_on_the_results": {"notes": ["A run for this analysis departs from the ground state's: the gap between the same k-points is 0.17 eV in place of 0.60. So one of the two isn't converged, or they are in different states. For that reason its figures, which follow, don't count as the crystal's values. Filled states per atom, of the shells that this analysis covers, with their centre, and in brackets their mean energies around the 10% and the 90% mark: Y 4d, 1.7 electrons at −3.76 eV (−11.47 to −2.20); U 6d, 2.3 electrons at −4.56 eV (−12.99 to −2.46); U 5f, 2.9 electrons at −1.27 eV (−2.63 to −0.42); Se 4p, 4.6 electrons at −2.87 eV (−4.05 to −1.90). Energies are from the valence-band top, and states are counted down to −12 eV, or −17 for Y 4d, U 6d and Se 4p. A shell may have gaps between its marks, and a little weight in a distant band can pull either one far out. The d shells of Y and U are wide enough to take in part of their neighbours' states, so their counts can be too high. In reality the 5f states of U are much changed by spin–orbit coupling and by correlation, which are left out, so their figures are only a rough guide.", "A run for this analysis departs from the ground state's: the gap between the same k-points is 0.17 eV in place of 0.60. So one of the two isn't converged, or they are in different states. For that reason its figures, which follow, don't count as the crystal's values. States within 0.3 eV of the valence-band top: 68% U 5f, 19% Se 4p, 7% Y 4d and 3% U 6d. The highest filled state itself is 69% U 5f, 24% Se 4p and 5% Y 4d. The d shells of Y and U are wide enough to take in part of their neighbours' states, so their shares can be too high. States within 0.3 eV of the conduction-band bottom: 77% U 5f, 12% Se 4p, 7% Y 4d and 3% U 6d. The lowest empty state itself is 79% U 5f, 9% Y 4d and 9% Se 4p. The analysis covers only Y 4d, U 6d, U 5f and Se 4p, so any other shell, such as the s of Li, Y and U, counts among the other orbitals, however large its part. In reality the 5f states of U are much changed by spin–orbit coupling and by correlation, which are left out, so their figures are only a rough guide."]}, "run_times": {"this_property": ["Our DFT code, r²SCAN+rVV10 single point with density of states, 2 runs (28 atoms, 320-point k-mesh for the density of states, spin-polarised): 6.2 min (144 k-points) and 7.3 min (48 k-points) on 16 vCPUs (Intel Xeon)."]}}